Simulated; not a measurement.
{"formula": "Sr(SCN)2", "space_group": "C2/c", "property": "orbital make-up of the electronic states", "method": {"name": "r²SCAN, with Löwdin's projections of the states", "program": "our DFT code", "known_error": "In our tests on 61 crystals, our DFT code and VASP agreed within 0.05 eV on a centre and 1 point on a share nine times in ten, but another choice of orbitals often changes a share by 10 to 60% of itself, and typically moves a centre by 0.1 eV, or by 0.3 for an early metal's d and 0.7 for a metal's p."}, "notes": ["Our DFT code projects the states on free atoms' orbitals, made orthogonal by Löwdin's method, and our own script averages over energy, so counts and shares are approximate.", "A shell's centre is the mean energy of the middle 80% of its filled states, over all its element's atoms, and its marks are the means around their 10% and 90% points. Its count includes its share of the bonds, so a formally empty shell has one too.", "What a shell has below the lowest energy that is counted, as in the 2s bands of N, O and F, is left out, so its count can be short.", "Energies are from the valence-band top, and states are counted down to −12 eV. A shell may have gaps between its marks, so its centre is a mean and needn't be a level. Weight in a distant band can pull a mark far out, and the centre too.", "The shares of the highest filled and the lowest empty state are means over any states that are degenerate with them. Those within 0.3 eV can differ, since a flatter band nearby can outweigh that state.", "The rest of the states lies in shells that aren't named, such as most elements' outer s, or in no orbital, as between the atoms. Most metals' empty p shells aren't projected on, so their neighbours' counts and shares take in part of that weight.", "The empty d shell of Sr is projected on for the shares, and not for the counts.", "The d shell of Sr is wide enough to take in part of the neighbours' states, so its weight in the filled states can be too high.", "The remaining notes are on the crystal's structure and ground state.", "The gap in r²SCAN is typically 20 to 30% too narrow, by our tests."], "values": {"filled_shells": {"C 2p": {"electrons_per_atom": 2.1, "centre_eV": -4.02, "lower_mark_eV": -5.1, "upper_mark_eV": -3.3}, "N 2p": {"electrons_per_atom": 3.8, "centre_eV": -3.35, "lower_mark_eV": -5.1, "upper_mark_eV": -0.5}, "S 3p": {"electrons_per_atom": 4.4, "centre_eV": -1.98, "lower_mark_eV": -6.0, "upper_mark_eV": -0.3}}, "shares_within_0.3_eV_of_the_valence_band_top_percent": {"S 3p": 70, "N 2p": 25, "Sr 4d": 3, "C 2p": 1, "the rest": 1}, "shares_within_0.3_eV_of_the_conduction_band_bottom_percent": {"C 2p": 35, "Sr 4d": 31, "N 2p": 20, "S 3p": 4, "the rest": 10}, "shares_of_the_highest_filled_state_percent": {"S 3p": 69, "N 2p": 27, "Sr 4d": 2, "C 2p": 1, "the rest": 1}, "shares_of_the_lowest_empty_state_percent": {"C 2p": 34, "Sr 4d": 30, "N 2p": 20, "S 3p": 3, "the rest": 13}}, "structure": {"cell": {"a": 10.012, "b": 6.613, "c": 8.127, "beta": 90.42}, "sites": [["Sr", "4e", 0, 0.095, 0.25], ["C", "8f", 0.1182, 0.3594, 0.8957], ["N", "8f", 0.0592, 0.2187, 0.9467], ["S", "8f", 0.2012, 0.4502, 0.3228]], "relaxed_in": "r²SCAN", "starting_structure": "a measured one from the Crystallography Open Database"}, "ground_state": {"method": "r²SCAN", "program": "our DFT code", "energy_above_hull_meV_per_atom": 144, "magnetic_order": "none"}, "run_times": {"this_property": ["Our DFT code, r²SCAN single point with density of states, 2 runs (14 atoms, 75 k-points, 700-point k-mesh for the density of states): 16 to 26 s each on 16 vCPUs (AMD EPYC).", "Of these, the runs added for the analysis of the shells (methods run: r²SCAN) used 4.3 vCPU-minutes.", "Of these, the runs added for the analysis of the band edges (methods run: r²SCAN) used 6.9 vCPU-minutes.", "A calculation may also rest on runs that weren't added for it."]}}